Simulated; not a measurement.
{"formula": "La2Ag2O2SeS", "space_group": "P4mm", "property": "orbital make-up of the electronic states", "method": {"name": "r²SCAN, with Löwdin's projections of the states", "program": "our DFT code", "known_error": "In our tests on 61 crystals, our DFT code and VASP agreed within 0.05 eV on a centre and 1 point on a share nine times in ten, but another choice of orbitals often changes a share by 10 to 60% of itself, and typically moves a centre by 0.1 eV, or by 0.3 for an early metal's d and 0.7 for a metal's p."}, "notes": ["Our DFT code projects the states on free atoms' orbitals, made orthogonal by Löwdin's method, and our own script averages over energy, so counts and shares are approximate.", "A shell's centre is the mean energy of the middle 80% of its filled states, over all its element's atoms, and its marks are the means around their 10% and 90% points. Its count includes its share of the bonds, so a formally empty shell has one too.", "What a shell has below the lowest energy that is counted, as in the 2s bands of N, O and F, is left out, so its count can be short.", "Energies are from the valence-band top, and states are counted down to −12 eV. A shell may have gaps between its marks, so its centre is a mean and needn't be a level. Weight in a distant band can pull a mark far out, and the centre too.", "The shares of the highest filled and the lowest empty state are means over any states that are degenerate with them. Those within 0.3 eV can differ, since a flatter band nearby can outweigh that state.", "The d shell of La is wide enough to take in part of the neighbours' states, so its weight in the filled states can be too high.", "The f shell of La is empty in the free atom, so its count is mixed in from other states, and its weight in the filled states depends much on the projection.", "These states are calculated without spin–orbit coupling, which would split Se 4p.", "The remaining notes are on the crystal's structure and ground state.", "r²SCAN puts Cu's and Ag's filled d levels too high, so such a compound's gap is typically 0.6 to 1.1 eV too narrow, and can close."], "caution": "Some of these results are doubtful; see the notes after them.", "structure": {"cell": {"a": 4.099, "c": 9.262}, "sites": [["Ag", "2c", 0.5, 0, 0], ["La", "1a", 0, 0, 0.3545], ["La", "1b", 0.5, 0.5, 0.6179], ["O", "2c", 0.5, 0, 0.4868], ["Se", "1a", 0, 0, 0.7983], ["S", "1b", 0.5, 0.5, 0.1865]], "relaxed_in": "r²SCAN", "starting_structure": "a calculated one from the Open Quantum Materials Database"}, "values": {"filled_shells": {"Ag 4d": {"electrons_per_atom": 9.8, "centre_eV": -3.69, "lower_mark_eV": -4.8, "upper_mark_eV": -1.8}, "La 5d": {"electrons_per_atom": 1.2, "centre_eV": -3.22, "lower_mark_eV": -4.3, "upper_mark_eV": -1.6}, "La 4f": {"electrons_per_atom": 0.2, "centre_eV": -2.35, "lower_mark_eV": -3.5, "upper_mark_eV": -0.8}, "O 2p": {"electrons_per_atom": 4.7, "centre_eV": -2.88, "lower_mark_eV": -3.7, "upper_mark_eV": -1.9}, "Se 4p": {"electrons_per_atom": 4.8, "centre_eV": -2.24, "lower_mark_eV": -4.6, "upper_mark_eV": -0.5}, "S 3p": {"electrons_per_atom": 4.9, "centre_eV": -2.54, "lower_mark_eV": -4.8, "upper_mark_eV": -0.7}}, "shares_within_0.3_eV_of_the_valence_band_top_percent": {"Se 4p": 44, "S 3p": 26, "Ag 4d": 18, "O 2p": 5, "La 5d": 3, "La 4f": 1, "the rest": 2}, "shares_within_0.3_eV_of_the_conduction_band_bottom_percent": {"S 3p": 14, "Se 4p": 13, "La 5d": 4, "O 2p": 2, "La 4f": 1, "the rest": 66}, "shares_of_the_highest_filled_state_percent": {"Se 4p": 44, "S 3p": 27, "Ag 4d": 17, "O 2p": 8, "La 5d": 1, "La 4f": 1, "the rest": 2}, "shares_of_the_lowest_empty_state_percent": {"S 3p": 12, "Se 4p": 11, "La 5d": 3, "La 4f": 1, "the rest": 72}}, "ground_state": {"method": "r²SCAN", "program": "our DFT code", "energy_above_hull_meV_per_atom": 1, "magnetic_order": "none"}, "notes_on_the_results": {"notes": ["The rest of the states lies in shells that aren't named, such as most elements' outer s, or in no orbital, as between the atoms. At the conduction-band bottom it is so large that the named shells are a poor description. Most metals' empty p shells aren't projected on, so their neighbours' counts and shares take in part of that weight."]}, "run_times": {"this_property": ["Our DFT code, r²SCAN single point with density of states (8 atoms, 108 k-points, 1,176-point k-mesh for the density of states): 16 s on 16 vCPUs (AMD EPYC)."]}}